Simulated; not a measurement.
{"formula": "ZnSnSb2", "space_group": "I-42d", "property": "infrared spectrum", "method": {"name": "r²SCAN+rVV10, from the harmonic vibrations at Γ and the Born charges, with the response to a field in r²SCAN", "program": "dft", "known_error": "In our tests of r²SCAN on 200 measured infrared and Raman lines of 41 crystals, half of the frequencies were within 1.6% and nine in ten within 7%, soft ones worst, but no intensity was compared with a measurement."}, "notes": ["By symmetry, the optical modes are A1 + 3B1, seen in Raman spectra alone; 3B2 + 6E, seen in both Raman and infrared spectra; and 2A2, seen in neither.", "The lines are at their harmonic, transverse frequencies. Stability away from Γ wasn't calculated. Only some are described one by one, mostly the strongest. Intensities are areas, averaged over directions and for a mole of the formula as it's written. A relative one has the largest as 100. Brackets give the direction of the field that is absorbed. Only the main shares of the kinetic energy are given. A line with no motion named may still stretch bonds.", "The remaining notes are on the crystal's structure and ground state.", "With spin–orbit coupling a gap in r²SCAN+rVV10 is usually too narrow, so it needn't be nearer the real one than the gap without."], "caution": "Some of these results are doubtful; see the notes after them.", "values": {"infrared_active_lines": 9, "strongest_line_cm-1": null}, "structure": {"cell": {"a": 6.28, "c": 12.601}, "sites": [["Zn", "4a", 0, 0, 0], ["Sn", "4b", 0, 0, 0.5], ["Sb", "8d", 0.2233, 0.25, 0.125]], "relaxed_in": "r²SCAN+rVV10", "starting_structure": "a calculated one from the Materials Project"}, "ground_state": {"method": "r²SCAN+rVV10", "program": "dft", "energy_above_hull_meV_per_atom": 0, "magnetic_order": "none"}, "notes_on_the_results": {"notes": ["In r²SCAN+rVV10 the least direct gap is only 0.25 eV, which is too small for us to rely on the response to a field. So the spectrum's numbers are only as calculated, and none but the number of lines counts as a value.", "Of the other modes, the infrared spectrum allows those at 66, 69, 152 and 182 cm⁻¹, and forbids those at 69, 134, 134, 150, 170 and 192 cm⁻¹.", "The Born charges, as means over directions and each element's atoms, are 1.62 for Zn, 1.66 for Sn and −1.64 for Sb.", "The highest longitudinal wave lies at 211 cm⁻¹.", "Spin–orbit coupling closes the gap in r²SCAN+rVV10, so these values, which leave it out, may be far off.", "The remaining notes are on the crystal's structure and ground state.", "In r²SCAN+rVV10, a gap as narrow as this crystal's is often half the real one, or less."]}, "run_times": {"this_property": ["r²SCAN+rVV10 finite-difference Γ-point phonons with their ground state (8 atoms, 147 k-points): 2.4 min on 16 vCPUs (AMD EPYC).", "r²SCAN DFPT permittivity and Born charges with their ground state (8 atoms, 147 k-points, 3,072-point k-mesh for the field's response in a reduced basis): 29 min on 32 vCPUs (AMD EPYC).", "Together these used 16 vCPU-hours."]}}